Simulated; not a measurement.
{"material": "amorphous Hf₂Lu₂O₇ on GaN", "family": "amorphous insulators on GaN and silicon carbide", "design": {"channel": "GaN", "host": "Hf", "guest": "Lu", "share": 0.5, "nitrogen": 0}, "what": "one periodic stack of amorphous Hf₂Lu₂O₇ and GaN(0001), with two interfaces", "formula": "Ga120Hf20Lu20H18N120O79", "method": "Quenched from the melt with the learned potential PET-MAD, and partly relaxed in r²SCAN with the channel's inner planes held. The barriers use this stack's line-up, HSE06 edges for the channel, and dielectric-dependent PBE0 edges for the vibrating glass. The channel is two mirrored halves, whose backs are capped with hydrogen and face each other across a gap.", "check_against_measurements": {"summary": "Barriers for holes were compared with 18 photoemission values from three groups, mostly of simple oxides on GaN. A change of insulator within one group's values was 0.63 eV off, against 1.03 eV for predicting no change, but among the metal oxides alone it was hardly better than predicting no change. Barriers for electrons failed the same check (1.6 eV off, no better than no change), and oxynitrides, the interface's own dipole and the other properties are unchecked.", "properties": {"barrier for holes": {"bar": "missed, with an error in a change of 0.63 eV, where 0.5 was allowed and predicting no change gives 1.03", "least_change_taken_as_resolved": "0.65 eV"}}, "failed": {"barrier for electrons": "an error in a change of 1.63 eV, against a bar of 0.50 and 1.60 for predicting no change"}}, "known_limit": "Against 12 measured cases on GaN and SiC, ten of this method's conduction edges were within about 0.8 eV, as often high as low. MgO's was about 3 eV too low, and that of an oxide of Al and Ti 1.5 eV too high. So a change in the barrier for electrons between insulators was no better than predicting none.", "caveats": ["By our own rule, a cell is partly crystallised if its cations' strongest Bragg peak is over half a perfect crystal's. Glassy ones have 0.15 to 0.4 of it, and some lie between.", "The hybrid's gaps of these glasses can miss those of real films by about 2 eV either way. Silica's is 9.9 eV against a measured 8.9 (Afanas'ev and Stesmans, 2000), and MgO's barriers on GaN are 2.3 eV for holes and 0.1 for electrons, against a measured 1.2 and 2.8 (Supardan and colleagues, 2019)."], "against_photoemission": "This very pair wasn't compared. In the check's HfO₂ on GaN, the barrier for holes is 0.31 eV above the median of 2 series of measurements (whose values span 1.3 eV). This design may miss by another amount.", "quench_ps": 13.8, "partly_crystallised": false, "strongest_bragg_peak_of_the_cations": 0.194, "barriers_ev": {"electrons": 1.806, "holes": 1.07}, "r2scan_gap_at_one_k_point_ev": 2.398, "largest_force_left_ev_angstrom": 0.539, "structure_from_learned_potential": {"lattice_angstrom": [[9.567, 5.524, 0.0], [-9.567, 5.524, 0.0], [0.0, 0.0, 45.319]], "sites_fractional": [["Ga", 0.998, 0.5051, 0.62], ["Ga", 0.1666, 0.839, 0.6201], ["Ga", 0.0003, 0.0019, 0.6175], ["Ga", 0.1614, 0.3348, 0.6184], ["Ga", 0.3338, 0.6659, 0.6212], ["Ga", 0.3362, 0.1682, 0.6154], ["Ga", 0.4963, 0.4978, 0.6199], ["Ga", 0.6711, 0.8359, 0.6186], ["Ga", 0.4965, 0.9976, 0.6196], ["Ga", 0.6716, 0.3393, 0.619], ["Ga", 0.8314, 0.669, 0.6183], ["Ga", 0.8307, 0.1683, 0.617], ["N", 0.1679, 0.6703, 0.607], ["N", 0.3328, 0.9986, 0.6039], ["N", 0.1671, 0.1707, 0.6048], ["N", 0.3312, 0.5005, 0.6055], ["N", 0.5002, 0.8311, 0.6056], ["N", 0.5035, 0.3371, 0.6044], ["N", 0.6624, 0.6647, 0.6053], ["N", 0.8357, 0.0039, 0.6038], ["N", 0.6617, 0.1671, 0.6052], ["N", 0.8352, 0.5051, 0.6043], ["N", 1.0, 0.8341, 0.6046], ["N", 0.9972, 0.3382, 0.6045], ["Ga", 0.1671, 0.6672, 0.5628], ["Ga", 0.3333, 0.9989, 0.5613], ["Ga", 0.1664, 0.1674, 0.5614], ["Ga", 0.3335, 0.5006, 0.5622], ["Ga", 0.4998, 0.8326, 0.5623], ["Ga", 0.5013, 0.3347, 0.5615], ["Ga", 0.6658, 0.6661, 0.562], ["Ga", 0.8335, 0.0003, 0.5612], ["Ga", 0.6653, 0.1666, 0.5619], ["Ga", 0.8339, 0.5006, 0.5616], ["Ga", 0.0004, 0.8331, 0.5616], ["Ga", 0.9997, 0.3344, 0.5616], ["N", 0.0, 0.5, 0.5477], ["N", 0.1667, 0.8333, 0.5477], ["N", 0.0, 0.0, 0.5477], ["N", 0.1667, 0.3333, 0.5477], ["N", 0.3333, 0.6667, 0.5477], ["N", 0.3333, 0.1667, 0.5477], ["N", 0.5, 0.5, 0.5477], ["N", 0.6667, 0.8333, 0.5477], ["N", 0.5, 0.0, 0.5477], ["N", 0.6667, 0.3333, 0.5477], ["N", 0.8333, 0.6667, 0.5477], ["N", 0.8333, 0.1667, 0.5477], ["Ga", 0.0, 0.5, 0.5045], ["Ga", 0.1667, 0.8333, 0.5045], ["Ga", 0.0, 0.0, 0.5045], ["Ga", 0.1667, 0.3333, 0.5045], ["Ga", 0.3333, 0.6667, 0.5045], ["Ga", 0.3333, 0.1667, 0.5045], ["Ga", 0.5, 0.5, 0.5045], ["Ga", 0.6667, 0.8333, 0.5045], ["Ga", 0.5, 0.0, 0.5045], ["Ga", 0.6667, 0.3333, 0.5045], ["Ga", 0.8333, 0.6667, 0.5045], ["Ga", 0.8333, 0.1667, 0.5045], ["N", 0.1667, 0.6667, 0.4904], ["N", 0.3333, 1.0, 0.4904], ["N", 0.1667, 0.1667, 0.4904], ["N", 0.3333, 0.5, 0.4904], ["N", 0.5, 0.8333, 0.4904], ["N", 0.5, 0.3333, 0.4904], ["N", 0.6667, 0.6667, 0.4904], ["N", 0.8333, 1.0, 0.4904], ["N", 0.6667, 0.1667, 0.4904], ["N", 0.8333, 0.5, 0.4904], ["N", 0.0, 0.8333, 0.4904], ["N", 1.0, 0.3333, 0.4904], ["Ga", 0.1667, 0.6667, 0.4472], ["Ga", 0.3333, 1.0, 0.4472], ["Ga", 0.1667, 0.1667, 0.4472], ["Ga", 0.3333, 0.5, 0.4472], ["Ga", 0.5, 0.8333, 0.4472], ["Ga", 0.5, 0.3333, 0.4472], ["Ga", 0.6667, 0.6667, 0.4472], ["Ga", 0.8333, 1.0, 0.4472], ["Ga", 0.6667, 0.1667, 0.4472], ["Ga", 0.8333, 0.5, 0.4472], ["Ga", 0.0, 0.8333, 0.4472], ["Ga", 1.0, 0.3333, 0.4472], ["N", 0.0, 0.5, 0.4331], ["N", 0.1667, 0.8333, 0.4331], ["N", 0.0, 0.0, 0.4331], ["N", 0.1667, 0.3333, 0.4331], ["N", 0.3333, 0.6667, 0.4331], ["N", 0.3333, 0.1667, 0.4331], ["N", 0.5, 0.5, 0.4331], ["N", 0.6667, 0.8333, 0.4331], ["N", 0.5, 0.0, 0.4331], ["N", 0.6667, 0.3333, 0.4331], ["N", 0.8333, 0.6667, 0.4331], ["N", 0.8333, 0.1667, 0.4331], ["Ga", 0.0, 0.5, 0.3899], ["Ga", 0.1667, 0.8333, 0.3899], ["Ga", 0.0, 0.0, 0.3899], ["Ga", 0.1667, 0.3333, 0.3899], ["Ga", 0.3333, 0.6667, 0.3899], ["Ga", 0.3333, 0.1667, 0.3899], ["Ga", 0.5, 0.5, 0.3899], ["Ga", 0.6667, 0.8333, 0.3899], ["Ga", 0.5, 0.0, 0.3899], ["Ga", 0.6667, 0.3333, 0.3899], ["Ga", 0.8333, 0.6667, 0.3899], ["Ga", 0.8333, 0.1667, 0.3899], ["N", 0.1667, 0.6667, 0.3758], ["N", 0.3333, 1.0, 0.3758], ["N", 0.1667, 0.1667, 0.3758], ["N", 0.3333, 0.5, 0.3758], ["N", 0.5, 0.8333, 0.3758], ["N", 0.5, 0.3333, 0.3758], ["N", 0.6667, 0.6667, 0.3758], ["N", 0.8333, 1.0, 0.3758], ["N", 0.6667, 0.1667, 0.3758], ["N", 0.8333, 0.5, 0.3758], ["N", 0.0, 0.8333, 0.3758], ["N", 1.0, 0.3333, 0.3758], ["H", 0.3333, 1.0, 0.3532], ["H", 0.1667, 0.1667, 0.3532], ["H", 0.3333, 0.5, 0.3532], ["H", 0.5, 0.8333, 0.3532], ["H", 0.6667, 0.6667, 0.3532], ["H", 0.6667, 0.1667, 0.3532], ["H", 0.8333, 0.5, 0.3532], ["H", 0.0, 0.8333, 0.3532], ["H", 1.0, 0.3333, 0.3532], ["Ga", 0.9974, 0.4992, 0.0015], ["Ga", 0.1644, 0.8316, 0.999], ["Ga", 0.9971, 0.9998, 0.0001], ["Ga", 0.1676, 0.337, 0.9992], ["Ga", 0.3348, 0.6686, 0.9979], ["Ga", 0.3296, 0.1668, 0.0012], ["Ga", 0.4967, 0.4989, 0.0011], ["Ga", 0.6684, 0.8326, 0.0013], ["Ga", 0.4982, 0.0009, 0.0002], ["Ga", 0.666, 0.3342, 0.002], ["Ga", 0.8294, 0.6651, 0.0011], ["Ga", 0.8259, 0.1583, 0.0016], ["N", 0.1666, 0.6671, 0.0135], ["N", 0.3289, 0.9989, 0.014], ["N", 0.1635, 0.1674, 0.0136], ["N", 0.3325, 0.5034, 0.0144], ["N", 0.5005, 0.8348, 0.0132], ["N", 0.4969, 0.3315, 0.0145], ["N", 0.6637, 0.6638, 0.0153], ["N", 0.834, 0.9982, 0.0155], ["N", 0.6633, 0.1657, 0.0152], ["N", 0.8318, 0.5001, 0.0151], ["N", 0.9983, 0.8334, 0.0135], ["N", 0.9959, 0.3294, 0.0135], ["Ga", 0.1675, 0.6672, 0.0569], ["Ga", 0.3327, 0.9996, 0.0572], ["Ga", 0.1661, 0.167, 0.0571], ["Ga", 0.3333, 0.501, 0.0572], ["Ga", 0.4997, 0.8331, 0.0568], ["Ga", 0.4996, 0.3333, 0.0577], ["Ga", 0.6663, 0.6662, 0.0578], ["Ga", 0.8337, 0.9996, 0.058], ["Ga", 0.6661, 0.1662, 0.0578], ["Ga", 0.8334, 0.5002, 0.0579], ["Ga", 0.0002, 0.8335, 0.057], ["Ga", 0.9998, 0.3327, 0.057], ["N", 0.0, 0.5, 0.0714], ["N", 0.1667, 0.8333, 0.0714], ["N", 0.0, 0.0, 0.0714], ["N", 0.1667, 0.3333, 0.0714], ["N", 0.3333, 0.6667, 0.0714], ["N", 0.3333, 0.1667, 0.0714], ["N", 0.5, 0.5, 0.0714], ["N", 0.6667, 0.8333, 0.0714], ["N", 0.5, 0.0, 0.0714], ["N", 0.6667, 0.3333, 0.0714], ["N", 0.8333, 0.6667, 0.0714], ["N", 0.8333, 0.1667, 0.0714], ["Ga", 0.0, 0.5, 0.1146], ["Ga", 0.1667, 0.8333, 0.1146], ["Ga", 0.0, 0.0, 0.1146], ["Ga", 0.1667, 0.3333, 0.1146], ["Ga", 0.3333, 0.6667, 0.1146], ["Ga", 0.3333, 0.1667, 0.1146], ["Ga", 0.5, 0.5, 0.1146], ["Ga", 0.6667, 0.8333, 0.1146], ["Ga", 0.5, 0.0, 0.1146], ["Ga", 0.6667, 0.3333, 0.1146], ["Ga", 0.8333, 0.6667, 0.1146], ["Ga", 0.8333, 0.1667, 0.1146], ["N", 0.1667, 0.6667, 0.1287], ["N", 0.3333, 1.0, 0.1287], ["N", 0.1667, 0.1667, 0.1287], ["N", 0.3333, 0.5, 0.1287], ["N", 0.5, 0.8333, 0.1287], ["N", 0.5, 0.3333, 0.1287], ["N", 0.6667, 0.6667, 0.1287], ["N", 0.8333, 1.0, 0.1287], ["N", 0.6667, 0.1667, 0.1287], ["N", 0.8333, 0.5, 0.1287], ["N", 0.0, 0.8333, 0.1287], ["N", 1.0, 0.3333, 0.1287], ["Ga", 0.1667, 0.6667, 0.1719], ["Ga", 0.3333, 1.0, 0.1719], ["Ga", 0.1667, 0.1667, 0.1719], ["Ga", 0.3333, 0.5, 0.1719], ["Ga", 0.5, 0.8333, 0.1719], ["Ga", 0.5, 0.3333, 0.1719], ["Ga", 0.6667, 0.6667, 0.1719], ["Ga", 0.8333, 1.0, 0.1719], ["Ga", 0.6667, 0.1667, 0.1719], ["Ga", 0.8333, 0.5, 0.1719], ["Ga", 0.0, 0.8333, 0.1719], ["Ga", 1.0, 0.3333, 0.1719], ["N", 0.0, 0.5, 0.186], ["N", 0.1667, 0.8333, 0.186], ["N", 0.0, 0.0, 0.186], ["N", 0.1667, 0.3333, 0.186], ["N", 0.3333, 0.6667, 0.186], ["N", 0.3333, 0.1667, 0.186], ["N", 0.5, 0.5, 0.186], ["N", 0.6667, 0.8333, 0.186], ["N", 0.5, 0.0, 0.186], ["N", 0.6667, 0.3333, 0.186], ["N", 0.8333, 0.6667, 0.186], ["N", 0.8333, 0.1667, 0.186], ["Ga", 0.0, 0.5, 0.2292], ["Ga", 0.1667, 0.8333, 0.2292], ["Ga", 0.0, 0.0, 0.2292], ["Ga", 0.1667, 0.3333, 0.2292], ["Ga", 0.3333, 0.6667, 0.2292], ["Ga", 0.3333, 0.1667, 0.2292], ["Ga", 0.5, 0.5, 0.2292], ["Ga", 0.6667, 0.8333, 0.2292], ["Ga", 0.5, 0.0, 0.2292], ["Ga", 0.6667, 0.3333, 0.2292], ["Ga", 0.8333, 0.6667, 0.2292], ["Ga", 0.8333, 0.1667, 0.2292], ["N", 0.1667, 0.6667, 0.2434], ["N", 0.3333, 1.0, 0.2434], ["N", 0.1667, 0.1667, 0.2434], ["N", 0.3333, 0.5, 0.2434], ["N", 0.5, 0.8333, 0.2434], ["N", 0.5, 0.3333, 0.2434], ["N", 0.6667, 0.6667, 0.2434], ["N", 0.8333, 1.0, 0.2434], ["N", 0.6667, 0.1667, 0.2434], ["N", 0.8333, 0.5, 0.2434], ["N", 0.0, 0.8333, 0.2434], ["N", 1.0, 0.3333, 0.2434], ["H", 0.3333, 1.0, 0.2659], ["H", 0.1667, 0.1667, 0.2659], ["H", 0.3333, 0.5, 0.2659], ["H", 0.5, 0.8333, 0.2659], ["H", 0.6667, 0.6667, 0.2659], ["H", 0.6667, 0.1667, 0.2659], ["H", 0.8333, 0.5, 0.2659], ["H", 0.0, 0.8333, 0.2659], ["H", 1.0, 0.3333, 0.2659], ["O", 0.9136, 0.2501, 0.7693], ["Hf", 0.0631, 0.3885, 0.8044], ["Lu", 0.7641, 0.7117, 0.8003], ["O", 0.0169, 0.9931, 0.6582], ["O", 0.3976, 0.5865, 0.7233], ["O", 0.8309, 0.931, 0.7876], ["O", 0.3819, 0.3379, 0.8528], ["O", 0.9443, 0.4727, 0.9046], ["O", 0.8812, 0.0108, 0.8854], ["O", 0.7159, 0.862, 0.6581], ["O", 0.2861, 0.2657, 0.7034], ["Lu", 0.7852, 0.0826, 0.8001], ["O", 0.7643, 0.597, 0.9018], ["Lu", 0.6646, 0.3641, 0.8119], ["O", 0.6295, 0.5339, 0.8337], ["O", 0.9904, 0.8073, 0.7933], ["O", 0.6338, 0.9741, 0.8349], ["O", 0.8546, 0.1585, 0.7126], ["O", 0.2455, 0.8955, 0.7771], ["Lu", 0.1578, 0.5102, 0.9336], ["Hf", 0.3098, 0.81, 0.6854], ["O", 0.2668, 0.9698, 0.715], ["O", 0.1502, 0.8338, 0.9577], ["O", 0.6891, 0.3763, 0.6592], ["Hf", 0.3189, 0.143, 0.8698], ["Lu", 0.0714, 0.2072, 0.7393], ["O", 0.1851, 0.8652, 0.6614], ["Lu", 0.9626, 0.6492, 0.9307], ["O", 0.0289, 0.004, 0.7129], ["Lu", 0.9663, 0.8193, 0.8655], ["O", 0.5024, 0.4989, 0.9605], ["O", 0.2166, 0.4233, 0.8977], ["O", 0.2786, 0.7608, 0.8339], ["Lu", 0.5727, 0.3802, 0.7515], ["O", 0.6386, 0.0119, 0.7615], ["O", 0.8611, 0.3994, 0.7147], ["Hf", 0.1927, 0.0505, 0.6838], ["Lu", 0.3317, 0.3616, 0.9271], ["O", 0.701, 0.8287, 0.9619], ["O", 0.48, 0.886, 0.7137], ["O", 0.0987, 0.577, 0.7828], ["O", 0.5041, 0.5452, 0.9047], ["O", 0.8654, 0.3728, 0.816], ["O", 0.6291, 0.2372, 0.7746], ["Hf", 0.3112, 0.4602, 0.6867], ["O", 0.9854, 0.4945, 0.9605], ["O", 0.3307, 0.6816, 0.9572], ["O", 0.1851, 0.6835, 0.7173], ["O", 0.6639, 0.3205, 0.9611], ["Lu", 0.567, 0.7826, 0.7444], ["O", 0.0005, 0.0095, 0.9572], ["Hf", 0.4371, 0.475, 0.8151], ["O", 0.4601, 0.4647, 0.6606], ["Lu", 0.0817, 0.8855, 0.746], ["Lu", 0.3876, 0.8517, 0.9251], ["O", 0.4867, 0.9652, 0.6598], ["O", 0.0213, 0.8423, 0.9092], ["O", 0.2247, 0.6835, 0.9027], ["Lu", 0.4304, 0.9909, 0.7486], ["O", 0.6986, 0.8159, 0.9104], ["O", 0.4645, 0.1203, 0.8487], ["Hf", 0.6584, 0.6518, 0.9364], ["Lu", 0.5091, 0.3059, 0.6839], ["Lu", 0.2779, 0.5948, 0.8661], ["O", 0.9817, 0.6522, 0.8447], ["O", 0.3803, 0.7543, 0.7673], ["O", 0.5518, 0.6621, 0.7888], ["O", 0.4721, 0.2918, 0.9033], ["O", 0.4463, 0.3398, 0.7897], ["O", 0.974, 0.5012, 0.6617], ["O", 0.1831, 0.3911, 0.7687], ["O", 0.1378, 0.3474, 0.6592], ["O", 0.1848, 0.1522, 0.9027], ["O", 0.6487, 0.4845, 0.7101], ["O", 0.6908, 0.36, 0.8614], ["Hf", 0.8435, 0.0076, 0.9328], ["O", 0.6438, 0.1821, 0.911], ["Hf", 0.159, 0.9994, 0.9335], ["O", 0.9189, 0.727, 0.7134], ["O", 0.0761, 0.4338, 0.8509], ["Hf", 0.9038, 0.4447, 0.8603], ["Hf", 0.6759, 0.8589, 0.8687], ["O", 0.4999, 0.6895, 0.8516], ["Lu", 0.8299, 0.2991, 0.9361], ["O", 0.7301, 0.5228, 0.7786], ["Hf", 0.9636, 0.334, 0.6832], ["Hf", 0.5912, 0.4667, 0.8772], ["Lu", 0.0275, 0.2293, 0.8771], ["Hf", 0.1295, 0.7415, 0.8064], ["O", 0.1944, 0.368, 0.9597], ["O", 0.3482, 0.1587, 0.6558], ["O", 0.4742, 0.0107, 0.9598], ["Lu", 0.4545, 0.7772, 0.8125], ["O", 0.3323, 0.0176, 0.9093], ["O", 0.9557, 0.2178, 0.9209], ["O", 0.5627, 0.1967, 0.7212], ["O", 0.3235, 0.1707, 0.9586], ["O", 0.127, 0.4025, 0.713], ["Lu", 0.6703, 0.9924, 0.6843], ["Hf", 0.8621, 0.8469, 0.687], ["Hf", 0.2274, 0.5758, 0.7466], ["O", 0.8165, 0.6494, 0.9603], ["O", 0.2831, 0.5193, 0.8184], ["Hf", 0.8318, 0.5423, 0.6898], ["O", 0.784, 0.1124, 0.9619], ["O", 0.5482, 0.9277, 0.8901], ["Lu", 0.0428, 0.0248, 0.8062], ["O", 0.323, 0.6515, 0.6634], ["O", 0.1431, 0.003, 0.8471], ["O", 0.8294, 0.2247, 0.8664], ["O", 0.1305, 0.0857, 0.7657], ["O", 0.8242, 0.1753, 0.6575], ["Hf", 0.5006, 0.1817, 0.9376], ["O", 0.8014, 0.8152, 0.843], ["Hf", 0.6215, 0.1157, 0.8691], ["O", 0.7282, 0.8604, 0.7137], ["O", 0.8317, 0.6809, 0.6593], ["O", 0.0043, 0.1891, 0.8212], ["Hf", 0.7558, 0.2257, 0.7418]]}, "structure_after_r2scan": {"lattice_angstrom": [[9.567, 5.524, 0.0], [-9.567, 5.524, 0.0], [0.0, 0.0, 45.319]], "sites_fractional": [["Ga", 0.9993, 0.5036, 0.62], ["Ga", 0.1683, 0.8374, 0.62], ["Ga", 0.0021, 0.0006, 0.6176], ["Ga", 0.163, 0.3337, 0.6182], ["Ga", 0.3354, 0.6649, 0.6213], ["Ga", 0.3382, 0.1675, 0.6155], ["Ga", 0.4981, 0.4962, 0.62], ["Ga", 0.673, 0.8348, 0.6188], ["Ga", 0.4983, 0.9965, 0.6197], ["Ga", 0.6728, 0.3381, 0.619], ["Ga", 0.8331, 0.6673, 0.6185], ["Ga", 0.832, 0.1674, 0.617], ["N", 0.1695, 0.669, 0.6069], ["N", 0.3344, 0.9977, 0.6039], ["N", 0.169, 0.1696, 0.6047], ["N", 0.333, 0.4997, 0.6055], ["N", 0.502, 0.8301, 0.6057], ["N", 0.5051, 0.3362, 0.6043], ["N", 0.6644, 0.6636, 0.6054], ["N", 0.8376, 0.0033, 0.6038], ["N", 0.6632, 0.1662, 0.6051], ["N", 0.8368, 0.5039, 0.6043], ["N", 0.0013, 0.8328, 0.6046], ["N", 0.9986, 0.3373, 0.6044], ["Ga", 0.1672, 0.667, 0.5629], ["Ga", 0.3336, 0.9988, 0.5615], ["Ga", 0.1666, 0.1673, 0.5616], ["Ga", 0.3337, 0.5007, 0.5623], ["Ga", 0.5, 0.8325, 0.5625], ["Ga", 0.5015, 0.3347, 0.5616], ["Ga", 0.666, 0.6659, 0.5622], ["Ga", 0.8338, 0.0004, 0.5613], ["Ga", 0.6653, 0.1664, 0.562], ["Ga", 0.834, 0.5006, 0.5617], ["Ga", 0.0005, 0.8329, 0.5618], ["Ga", 0.9998, 0.3344, 0.5617], ["N", 0.0, 0.5, 0.5477], ["N", 0.1667, 0.8333, 0.5477], ["N", 0.0, 0.0, 0.5477], ["N", 0.1667, 0.3333, 0.5477], ["N", 0.3333, 0.6667, 0.5477], ["N", 0.3333, 0.1667, 0.5477], ["N", 0.5, 0.5, 0.5477], ["N", 0.6667, 0.8333, 0.5477], ["N", 0.5, 0.0, 0.5477], ["N", 0.6667, 0.3333, 0.5477], ["N", 0.8333, 0.6667, 0.5477], ["N", 0.8333, 0.1667, 0.5477], ["Ga", 0.0, 0.5, 0.5045], ["Ga", 0.1667, 0.8333, 0.5045], ["Ga", 0.0, 0.0, 0.5045], ["Ga", 0.1667, 0.3333, 0.5045], ["Ga", 0.3333, 0.6667, 0.5045], ["Ga", 0.3333, 0.1667, 0.5045], ["Ga", 0.5, 0.5, 0.5045], ["Ga", 0.6667, 0.8333, 0.5045], ["Ga", 0.5, 0.0, 0.5045], ["Ga", 0.6667, 0.3333, 0.5045], ["Ga", 0.8333, 0.6667, 0.5045], ["Ga", 0.8333, 0.1667, 0.5045], ["N", 0.1667, 0.6667, 0.4904], ["N", 0.3333, 1.0, 0.4904], ["N", 0.1667, 0.1667, 0.4904], ["N", 0.3333, 0.5, 0.4904], ["N", 0.5, 0.8333, 0.4904], ["N", 0.5, 0.3333, 0.4904], ["N", 0.6667, 0.6667, 0.4904], ["N", 0.8333, 1.0, 0.4904], ["N", 0.6667, 0.1667, 0.4904], ["N", 0.8333, 0.5, 0.4904], ["N", 0.0, 0.8333, 0.4904], ["N", 1.0, 0.3333, 0.4904], ["Ga", 0.1667, 0.6667, 0.4472], ["Ga", 0.3333, 1.0, 0.4472], ["Ga", 0.1667, 0.1667, 0.4472], ["Ga", 0.3333, 0.5, 0.4472], ["Ga", 0.5, 0.8333, 0.4472], ["Ga", 0.5, 0.3333, 0.4472], ["Ga", 0.6667, 0.6667, 0.4472], ["Ga", 0.8333, 1.0, 0.4472], ["Ga", 0.6667, 0.1667, 0.4472], ["Ga", 0.8333, 0.5, 0.4472], ["Ga", 0.0, 0.8333, 0.4472], ["Ga", 1.0, 0.3333, 0.4472], ["N", 0.0, 0.5, 0.4331], ["N", 0.1667, 0.8333, 0.4331], ["N", 0.0, 0.0, 0.4331], ["N", 0.1667, 0.3333, 0.4331], ["N", 0.3333, 0.6667, 0.4331], ["N", 0.3333, 0.1667, 0.4331], ["N", 0.5, 0.5, 0.4331], ["N", 0.6667, 0.8333, 0.4331], ["N", 0.5, 0.0, 0.4331], ["N", 0.6667, 0.3333, 0.4331], ["N", 0.8333, 0.6667, 0.4331], ["N", 0.8333, 0.1667, 0.4331], ["Ga", 0.0, 0.5, 0.3899], ["Ga", 0.1667, 0.8333, 0.3899], ["Ga", 0.0, 0.0, 0.3899], ["Ga", 0.1667, 0.3333, 0.3899], ["Ga", 0.3333, 0.6667, 0.3899], ["Ga", 0.3333, 0.1667, 0.3899], ["Ga", 0.5, 0.5, 0.3899], ["Ga", 0.6667, 0.8333, 0.3899], ["Ga", 0.5, 0.0, 0.3899], ["Ga", 0.6667, 0.3333, 0.3899], ["Ga", 0.8333, 0.6667, 0.3899], ["Ga", 0.8333, 0.1667, 0.3899], ["N", 0.1667, 0.6667, 0.3758], ["N", 0.3333, 1.0, 0.3758], ["N", 0.1667, 0.1667, 0.3758], ["N", 0.3333, 0.5, 0.3758], ["N", 0.5, 0.8333, 0.3758], ["N", 0.5, 0.3333, 0.3758], ["N", 0.6667, 0.6667, 0.3758], ["N", 0.8333, 1.0, 0.3758], ["N", 0.6667, 0.1667, 0.3758], ["N", 0.8333, 0.5, 0.3758], ["N", 0.0, 0.8333, 0.3758], ["N", 1.0, 0.3333, 0.3758], ["H", 0.3333, 1.0, 0.3532], ["H", 0.1667, 0.1667, 0.3532], ["H", 0.3333, 0.5, 0.3532], ["H", 0.5, 0.8333, 0.3532], ["H", 0.6667, 0.6667, 0.3532], ["H", 0.6667, 0.1667, 0.3532], ["H", 0.8333, 0.5, 0.3532], ["H", 0.0, 0.8333, 0.3532], ["H", 1.0, 0.3333, 0.3532], ["Ga", 0.9991, 0.4986, 0.0011], ["Ga", 0.1655, 0.83, 0.9992], ["Ga", 0.0013, 0.9992, 0.0004], ["Ga", 0.1689, 0.3374, 0.9983], ["Ga", 0.3365, 0.6696, 0.9982], ["Ga", 0.3323, 0.1669, 0.0003], ["Ga", 0.4978, 0.4983, 0.0003], ["Ga", 0.6662, 0.8314, 0.001], ["Ga", 0.5001, 0.002, 0.0001], ["Ga", 0.6692, 0.3341, 0.0013], ["Ga", 0.8305, 0.6662, 0.0018], ["Ga", 0.8286, 0.1591, 0.0029], ["N", 0.1677, 0.6659, 0.0137], ["N", 0.3304, 0.999, 0.0139], ["N", 0.1668, 0.1688, 0.0133], ["N", 0.3339, 0.5028, 0.014], ["N", 0.5011, 0.836, 0.0137], ["N", 0.4996, 0.3315, 0.014], ["N", 0.6634, 0.6638, 0.0153], ["N", 0.8352, 0.9956, 0.0153], ["N", 0.6651, 0.1661, 0.0154], ["N", 0.8338, 0.5005, 0.0149], ["N", 0.0005, 0.8331, 0.0141], ["N", 0.9988, 0.3302, 0.0138], ["Ga", 0.1675, 0.667, 0.0569], ["Ga", 0.3328, 0.9997, 0.057], ["Ga", 0.1666, 0.1674, 0.0569], ["Ga", 0.3333, 0.5009, 0.0568], ["Ga", 0.4998, 0.8334, 0.0569], ["Ga", 0.4999, 0.3333, 0.0572], ["Ga", 0.6659, 0.6662, 0.0577], ["Ga", 0.8337, 0.9989, 0.0579], ["Ga", 0.666, 0.1663, 0.0579], ["Ga", 0.8335, 0.5001, 0.0577], ["Ga", 0.0005, 0.8336, 0.0572], ["Ga", 0.0005, 0.3331, 0.057], ["N", 0.0, 0.5, 0.0714], ["N", 0.1667, 0.8333, 0.0714], ["N", 0.0, 0.0, 0.0714], ["N", 0.1667, 0.3333, 0.0714], ["N", 0.3333, 0.6667, 0.0714], ["N", 0.3333, 0.1667, 0.0714], ["N", 0.5, 0.5, 0.0714], ["N", 0.6667, 0.8333, 0.0714], ["N", 0.5, 0.0, 0.0714], ["N", 0.6667, 0.3333, 0.0714], ["N", 0.8333, 0.6667, 0.0714], ["N", 0.8333, 0.1667, 0.0714], ["Ga", 0.0, 0.5, 0.1146], ["Ga", 0.1667, 0.8333, 0.1146], ["Ga", 0.0, 0.0, 0.1146], ["Ga", 0.1667, 0.3333, 0.1146], ["Ga", 0.3333, 0.6667, 0.1146], ["Ga", 0.3333, 0.1667, 0.1146], ["Ga", 0.5, 0.5, 0.1146], ["Ga", 0.6667, 0.8333, 0.1146], ["Ga", 0.5, 0.0, 0.1146], ["Ga", 0.6667, 0.3333, 0.1146], ["Ga", 0.8333, 0.6667, 0.1146], ["Ga", 0.8333, 0.1667, 0.1146], ["N", 0.1667, 0.6667, 0.1287], ["N", 0.3333, 1.0, 0.1287], ["N", 0.1667, 0.1667, 0.1287], ["N", 0.3333, 0.5, 0.1287], ["N", 0.5, 0.8333, 0.1287], ["N", 0.5, 0.3333, 0.1287], ["N", 0.6667, 0.6667, 0.1287], ["N", 0.8333, 1.0, 0.1287], ["N", 0.6667, 0.1667, 0.1287], ["N", 0.8333, 0.5, 0.1287], ["N", 0.0, 0.8333, 0.1287], ["N", 1.0, 0.3333, 0.1287], ["Ga", 0.1667, 0.6667, 0.1719], ["Ga", 0.3333, 1.0, 0.1719], ["Ga", 0.1667, 0.1667, 0.1719], ["Ga", 0.3333, 0.5, 0.1719], ["Ga", 0.5, 0.8333, 0.1719], ["Ga", 0.5, 0.3333, 0.1719], ["Ga", 0.6667, 0.6667, 0.1719], ["Ga", 0.8333, 1.0, 0.1719], ["Ga", 0.6667, 0.1667, 0.1719], ["Ga", 0.8333, 0.5, 0.1719], ["Ga", 0.0, 0.8333, 0.1719], ["Ga", 1.0, 0.3333, 0.1719], ["N", 0.0, 0.5, 0.186], ["N", 0.1667, 0.8333, 0.186], ["N", 0.0, 0.0, 0.186], ["N", 0.1667, 0.3333, 0.186], ["N", 0.3333, 0.6667, 0.186], ["N", 0.3333, 0.1667, 0.186], ["N", 0.5, 0.5, 0.186], ["N", 0.6667, 0.8333, 0.186], ["N", 0.5, 0.0, 0.186], ["N", 0.6667, 0.3333, 0.186], ["N", 0.8333, 0.6667, 0.186], ["N", 0.8333, 0.1667, 0.186], ["Ga", 0.0, 0.5, 0.2292], ["Ga", 0.1667, 0.8333, 0.2292], ["Ga", 0.0, 0.0, 0.2292], ["Ga", 0.1667, 0.3333, 0.2292], ["Ga", 0.3333, 0.6667, 0.2292], ["Ga", 0.3333, 0.1667, 0.2292], ["Ga", 0.5, 0.5, 0.2292], ["Ga", 0.6667, 0.8333, 0.2292], ["Ga", 0.5, 0.0, 0.2292], ["Ga", 0.6667, 0.3333, 0.2292], ["Ga", 0.8333, 0.6667, 0.2292], ["Ga", 0.8333, 0.1667, 0.2292], ["N", 0.1667, 0.6667, 0.2434], ["N", 0.3333, 1.0, 0.2434], ["N", 0.1667, 0.1667, 0.2434], ["N", 0.3333, 0.5, 0.2434], ["N", 0.5, 0.8333, 0.2434], ["N", 0.5, 0.3333, 0.2434], ["N", 0.6667, 0.6667, 0.2434], ["N", 0.8333, 1.0, 0.2434], ["N", 0.6667, 0.1667, 0.2434], ["N", 0.8333, 0.5, 0.2434], ["N", 0.0, 0.8333, 0.2434], ["N", 1.0, 0.3333, 0.2434], ["H", 0.3333, 1.0, 0.2659], ["H", 0.1667, 0.1667, 0.2659], ["H", 0.3333, 0.5, 0.2659], ["H", 0.5, 0.8333, 0.2659], ["H", 0.6667, 0.6667, 0.2659], ["H", 0.6667, 0.1667, 0.2659], ["H", 0.8333, 0.5, 0.2659], ["H", 0.0, 0.8333, 0.2659], ["H", 1.0, 0.3333, 0.2659], ["O", 0.9264, 0.2483, 0.7693], ["Hf", 0.0772, 0.3911, 0.8034], ["Lu", 0.7726, 0.6906, 0.8029], ["O", 0.023, 0.9911, 0.6579], ["O", 0.4044, 0.5854, 0.7222], ["O", 0.8356, 0.9158, 0.7975], ["O", 0.3812, 0.3294, 0.851], ["O", 0.9628, 0.4741, 0.9044], ["O", 0.9144, 0.9928, 0.8669], ["O", 0.7217, 0.8603, 0.6578], ["O", 0.2834, 0.261, 0.7033], ["Lu", 0.8007, 0.0807, 0.8016], ["O", 0.7575, 0.5748, 0.9065], ["Lu", 0.6732, 0.3436, 0.8128], ["O", 0.6184, 0.4999, 0.8294], ["O", 0.0006, 0.8019, 0.793], ["O", 0.6449, 0.9649, 0.8356], ["O", 0.8663, 0.1557, 0.7122], ["O", 0.26, 0.8979, 0.7768], ["Lu", 0.1692, 0.5193, 0.9325], ["Hf", 0.3181, 0.8128, 0.6861], ["O", 0.2811, 0.97, 0.7143], ["O", 0.1481, 0.8278, 0.9584], ["O", 0.692, 0.3724, 0.6591], ["Hf", 0.3359, 0.1449, 0.8685], ["Lu", 0.0919, 0.2083, 0.7372], ["O", 0.1903, 0.8634, 0.6612], ["Lu", 0.9538, 0.6408, 0.9315], ["O", 0.0369, 0.9961, 0.7125], ["Lu", 0.9876, 0.8351, 0.8647], ["O", 0.5024, 0.4943, 0.9597], ["O", 0.2145, 0.4114, 0.898], ["O", 0.2979, 0.7586, 0.8332], ["Lu", 0.5852, 0.3689, 0.7515], ["O", 0.6579, 0.0026, 0.7617], ["O", 0.8674, 0.3947, 0.7149], ["Hf", 0.1988, 0.0459, 0.6835], ["Lu", 0.3338, 0.3552, 0.9262], ["O", 0.6803, 0.824, 0.9607], ["O", 0.4894, 0.8819, 0.7137], ["O", 0.1122, 0.58, 0.7826], ["O", 0.5069, 0.5493, 0.9031], ["O", 0.879, 0.3718, 0.8157], ["O", 0.6288, 0.2141, 0.7748], ["Hf", 0.3166, 0.461, 0.686], ["O", 0.9909, 0.4921, 0.9602], ["O", 0.3382, 0.6856, 0.9578], ["O", 0.1911, 0.6865, 0.7178], ["O", 0.6752, 0.3195, 0.9606], ["Lu", 0.5756, 0.7724, 0.7438], ["O", 0.0064, 0.0028, 0.9578], ["Hf", 0.4362, 0.4565, 0.8104], ["O", 0.4645, 0.4617, 0.6603], ["Lu", 0.0923, 0.8779, 0.7455], ["Lu", 0.4114, 0.8544, 0.9247], ["O", 0.4925, 0.9648, 0.6598], ["O", 0.0336, 0.8332, 0.9082], ["O", 0.2588, 0.6872, 0.9009], ["Lu", 0.4479, 0.9906, 0.7497], ["O", 0.7505, 0.8258, 0.9091], ["O", 0.4906, 0.1288, 0.8493], ["Hf", 0.6578, 0.6485, 0.9353], ["Lu", 0.5152, 0.2992, 0.6844], ["Lu", 0.2988, 0.5847, 0.8658], ["O", 0.0026, 0.6559, 0.8443], ["O", 0.393, 0.7523, 0.7669], ["O", 0.5647, 0.6499, 0.7869], ["O", 0.4828, 0.2968, 0.9023], ["O", 0.4326, 0.3202, 0.7839], ["O", 0.9775, 0.4984, 0.6615], ["O", 0.1968, 0.3925, 0.7676], ["O", 0.1413, 0.3463, 0.6587], ["O", 0.1928, 0.1419, 0.9014], ["O", 0.6531, 0.4784, 0.7103], ["O", 0.7142, 0.3763, 0.862], ["Hf", 0.8435, 0.9985, 0.9366], ["O", 0.6526, 0.1812, 0.9105], ["Hf", 0.1681, 0.9916, 0.9327], ["O", 0.9264, 0.7222, 0.7132], ["O", 0.0908, 0.4331, 0.85], ["Hf", 0.9242, 0.4544, 0.8593], ["Hf", 0.7001, 0.8494, 0.8668], ["O", 0.5169, 0.6853, 0.8505], ["Lu", 0.8408, 0.2941, 0.9343], ["O", 0.7406, 0.5054, 0.7793], ["Hf", 0.9692, 0.3321, 0.683], ["Hf", 0.6048, 0.4753, 0.8752], ["Lu", 0.0351, 0.2194, 0.8729], ["Hf", 0.1492, 0.7455, 0.8067], ["O", 0.1898, 0.3627, 0.9584], ["O", 0.3534, 0.1585, 0.6555], ["O", 0.4852, 0.0145, 0.9598], ["Lu", 0.4702, 0.7698, 0.8118], ["O", 0.3458, 0.0135, 0.9101], ["O", 0.9345, 0.1803, 0.9156], ["O", 0.5777, 0.1926, 0.7205], ["O", 0.3293, 0.1686, 0.9579], ["O", 0.1347, 0.4069, 0.7124], ["Lu", 0.6777, 0.9905, 0.6845], ["Hf", 0.8695, 0.8429, 0.6868], ["Hf", 0.2362, 0.5765, 0.746], ["O", 0.8166, 0.6583, 0.9613], ["O", 0.2969, 0.5191, 0.8172], ["Hf", 0.8378, 0.538, 0.6902], ["O", 0.798, 0.1177, 0.9634], ["O", 0.5855, 0.9259, 0.893], ["Lu", 0.0585, 0.0241, 0.8063], ["O", 0.3265, 0.6504, 0.6633], ["O", 0.1739, 0.0018, 0.8442], ["O", 0.8389, 0.2197, 0.8639], ["O", 0.129, 0.0758, 0.7648], ["O", 0.8268, 0.1745, 0.6574], ["Hf", 0.5108, 0.1848, 0.9366], ["O", 0.7791, 0.7313, 0.8508], ["Hf", 0.6379, 0.1045, 0.8695], ["O", 0.738, 0.8583, 0.7134], ["O", 0.8362, 0.6759, 0.6593], ["O", 0.0273, 0.1964, 0.8198], ["Hf", 0.7702, 0.2191, 0.7421]]}, "definitions": "The barrier for holes is the channel's valence edge less the insulator's, and that for electrons is the insulator's conduction edge less the channel's. By our own rule, the glass's valence edge passes over one filled level for every 20 anions, which in oxides usually puts it 0.2 to 0.7 eV under the highest, and with nitrogen can put it further. Its conduction edge passes over up to as many empty levels that are spread over fewer than ten atoms.", "run_times": ["r²SCAN and HSE06 on the channel's crystal (4 atoms): 11 s on 16 vCPUs (Intel Xeon).", "melt, quench and vibrations of the glass with PET-MAD, 6 runs (99 atoms): 1,200 to 2,535 s each on 4 vCPUs (AMD EPYC, Intel Xeon).", "r²SCAN relaxation of the glass in the DFT code, 6 runs (99 atoms): 207 to 644 s each on 16 vCPUs (AMD EPYC, Intel Xeon).", "levels of the glass in the DFT code, once with HSE06 and twice with dielectric-dependent PBE0, 6 runs (99 atoms): 538 to 1,775 s each on 16 vCPUs (AMD EPYC, Intel Xeon).", "melt and quench of the insulator on the channel with PET-MAD, 10 runs (287 atoms): 1,375 to 1,988 s each on 16 vCPUs (AMD EPYC).", "r²SCAN relaxation of the stack in the DFT code, 10 runs (377 atoms): 572 to 1,233 s each on 16 vCPUs (AMD EPYC, Intel Xeon)."]}